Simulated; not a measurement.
{"formula": "PdCu5Au4", "space_group": "P4/mmm", "property": "optical response and colour of a metal", "method": {"name": "r²SCAN", "program": "dft", "known_error": "In our tests on 21 metals, its reflectance near 633 nm missed the measured one by 4 percentage points in the median, but by 19 to 28 in copper, TiN and AuAl₂, and in an earlier test by 38 in VN."}, "notes": ["The spectrum is that of independent particles, without local fields or spin–orbit coupling. The free electrons' damping isn't calculated, but taken as 0.1 eV. The transitions between bands are smeared by 0.1 eV, and their lifetimes, which would smooth peaks and dips, are left out.", "A reflectance is a flat surface's at normal incidence, and the colour is that of its mirror reflection in daylight. They and ε are means over polarisations. The film is free-standing and has that mean ε, and the sunlight is AM1.5G. The sphere is far smaller than the wavelength, and a value for a range is a mean over photon energy.", "r²SCAN puts the filled d bands of Cu and Au too high, so any transitions from them begin too low, in a true metal by some tenths of an eV.", "The lowest plasmon is taken as the first energy at which ε₁ rises through zero with an ε₂ under 2, or under 5 if that zero is sharp."], "structure": {"cell": {"a": 2.876, "c": 17.228}, "sites": [["Pd", "1a", 0, 0, 0], ["Cu", "1d", 0.5, 0.5, 0.5], ["Cu", "2h", 0.5, 0.5, 0.0934], ["Cu", "2h", 0.5, 0.5, 0.2961], ["Au", "2g", 0, 0, 0.194], ["Au", "2g", 0, 0, 0.3981]], "relaxed_in": "r²SCAN", "starting_structure": "a calculated one from the Alexandria database"}, "values": {"unscreened_plasma_energy_of_free_electrons_eV": 7.29, "least_unscreened_plasma_energy_over_polarisations_eV": 7.16, "polarisation_of_plasmon_and_onset": "none, as they are those of the mean ε", "lowest_plasmon_eV": null, "interband_onset_eV": null, "reflectance_percent": {"450 nm": 54, "550 nm": 64, "633 nm": 71, "650 nm": 72}, "permittivity_at_633_nm": {"ε1": -11, "ε2": 10}, "interband_ε2": {"0.5 eV": 75, "0.75 eV": 26, "1 eV": 16, "1.25 eV": 10, "1.5 eV": 10, "2 eV": 9.6, "3 eV": 7.4, "5 eV": 4.8}, "plasmonic_quality_−ε1/ε2_at_633_nm": 1.1, "colour_CIELAB": {"L*": 84, "a*": 1, "b*": 9, "C*": 9}, "sunlight_absorbed_by_an_opaque_piece_percent": 25, "daylight_through_a_10_nm_film_percent": 37, "width_of_hyperbolic_range_eV": 0.0, "absorption_of_a_small_sphere_in_water_um2_per_um3": {"400 to 700 nm": 26, "700 to 1350 nm": 2.9}, "mean_interband_ε2_from_800_to_2500_nm": 22}, "ground_state": {"method": "r²SCAN", "program": "dft", "energy_above_hull_meV_per_atom": 17, "magnetic_order": "none"}, "notes_on_the_results": {"notes": ["The free electrons' plasma energy is 7.29 eV (7.4 across c and 7.2 along c). The mean ε₁ first rises through zero at 6.45 eV, but with an ε₂ of 4.1 that is too damped to count as a plasmon. With such a loss a zero counts only if its width is under a fifth of its energy, and this one's width is more than that energy. The mean ε has no plasmon up to 24 eV.", "The mean ε₂ of the transitions between bands is already over 1 at 0.3 eV, the lowest energy that is looked at, so no onset is given.", "At 633 nm, depending on the polarisation, it reflects 71% across c and 69% along c, a contrast of 2 points.", "The absorption of a small sphere of it in water has no strong, clear peak between 0.5 and 5 eV, but rises to 84 μm² per μm³ by 5 eV. The sphere's plasmon needs ε₁ near −3.5 and a small ε₂.", "From 5.66 eV to 7.11 eV, ε₁ is negative for one polarisation and positive for another. But to count as hyperbolic it has to be larger in size than ε₂ in both, and no such range is 0.05 eV wide. Within that stretch it comes nearest at 5.84 eV, where ε is −0.26 + 4.5i across c and 0.23 + 3.9i along c."]}, "run_times": {"this_property": ["r²SCAN single point with independent-particle optics (10 atoms, 484 k-points, 242-point k-mesh for the optics, 148 bands, k·p interpolation between the k-points): 91 s on 4 vCPUs (AMD EPYC)."]}}